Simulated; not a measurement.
{"material": "amorphous SiO₂/largely crystalline HfO₂ with an oxide layer of 75% Ta and 25% Mo", "family": "dipole layers between amorphous silica and largely crystalline hafnia", "design": {"dopant": "Mo", "codopant": "Ta", "share": 75}, "added_cations_1e14_per_cm2": {"Mo": 1.81, "Ta": 5.44}, "method": "Learned potentials made this structure. NEP89 quenched the two films, and PET-MAD relaxed them, and then, with every mass set to 25 u, melted the middle of the stack at 5000 K, held it at 3200 K for 4.5 ps, cooled it to 1400 K in 9 ps and then to 100 K, and relaxed it. r²SCAN at 500 eV (PAW, Γ point, dipole correction) then relaxed it for up to 12 steps, towards 0.12 eV/Å. Atoms tagged 0 stayed where the potentials put them, and those tagged 2 moved as one body. The undoped stacks' and crystalline oxides' values were calculated beforehand in the DFT code, with the same PAW files. A threshold shift is the vacuum step of a blank, which is the same stack with a layer of HfO₂, less this stack's.", "check_against_measurements": "This method missed its check: for six elements, differences between mean shifts were 0.32 V off, where 0.25 was allowed and predicting no change gives 0.44. That supports a large change's direction, and not its size. The other quantities are unchecked. No measured shift was compared for Mo.", "limits": "There is no silicon channel, gate metal or fixed charge, and the layer was put at the interface by hand. The potentials have no explicit long-range electrostatics. PET-MAD's energies favour large dipoles more than r²SCAN's do, so it probably exaggerates differences between layers. The slab's free faces can set its gap. The melt's height is fixed by an assumed volume for each oxide, which the added thickness mostly repeats.", "note": "This is one small glass. Its step scatters from glass to glass by 0.6 to 1.2 V, depending on the layer, so only the mean of many is a prediction. A state's shares are as the DFT code divides it among the atoms, and another division would give other shares.", "zero_of_the_shifts": "The blank only adds HfO₂ to HfO₂, which should shift nothing, yet its vacuum step lies 0.26 ± 0.05 V from that of the stack with no layer, for an unknown cause. So the zero of these shifts is unsure by about that much, and those from the blank were mostly more negative than the measured ones.", "threshold_shift_of_all_cells_V": {"mean": -0.332, "standard_error": 0.071, "cells": 123, "mean_from_the_stack_with_no_layer": -0.061}, "r2SCAN": {"vacuum_step_hafnia_less_silica_eV": -2.189, "slab_gap_eV": 3.573, "highest_filled_state_shares": {"O": 0.96, "Si": 0.0, "Hf": 0.02, "Ta": 0.01, "Mo": 0.01}, "lowest_empty_state_shares": {"O": 0.38, "Si": 0.0, "Hf": 0.07, "Ta": 0.1, "Mo": 0.45}, "threshold_shift_V": 1.086, "largest_force_left_eV_per_angstrom": 0.12, "dopants": {"Mo": {"effective_coordination_number": 3.8, "oxygen_bond_angstrom": 1.777, "share_of_its_oxygens_on_Si": 0.0, "share_of_its_oxygens_on_Hf": 0.38}, "Ta": {"effective_coordination_number": 5.5, "oxygen_bond_angstrom": 1.973, "share_of_its_oxygens_on_Si": 0.07, "share_of_its_oxygens_on_Hf": 0.59}}, "Si_O_Si_bridges": 46, "oxygens_on_one_Si": 4, "O_O_bonds": 0}, "structure_from_the_learned_potentials": {"cell_angstrom": [10.5, 10.5, 30.0], "elements": "O Si O Si O O Si Si O Si O Si O O O O Si O O O O Si Si O O O Si O O O O O Si O O O O Si O O O O Si O O Si Si Si O O O Si O O Si O O O O O O Si Si O O O O O Si Si Si Si O O O O O Hf O Hf O Hf O O O O Hf O O O Hf O O O Hf Hf O O O O O Hf O O O Hf O O O O O Hf Hf Hf Hf Hf Hf O O Hf O O O O Hf Hf O Hf O O Hf O Hf O O O O Hf Hf Hf O O O O O O Ta O Ta Ta O O O O O Ta Ta O O O O O Mo O O O Ta O Mo O O O O", "tags": "11000111100000111010100001100110101010001001010000001100100111111111110012121112111122121221121111122122122212211212212221221212222211112212121111111111111111111111111111111", "positions_angstrom": [[2.422, 2.559, 12.09], [6.398, 2.365, 11.085], [5.775, 4.204, 5.52], [0.482, 7.724, 6.163], [7.397, 4.171, 7.53], [2.935, 3.492, 9.834], [5.555, 9.357, 10.688], [3.492, 8.842, 12.36], [3.84, 2.949, 15.996], [7.151, 4.893, 6.083], [1.87, 5.605, 8.399], [2.647, 4.184, 8.409], [4.549, 8.046, 6.421], [10.038, 4.964, 7.395], [6.818, 2.699, 9.569], [6.672, 5.368, 10.456], [6.418, 6.74, 9.722], [0.224, 9.252, 5.619], [7.795, 7.543, 9.432], [6.677, 8.81, 7.534], [4.824, 1.925, 11.038], [1.114, 0.074, 6.072], [10.056, 5.0, 5.764], [2.691, 8.866, 8.324], [0.391, 0.531, 7.44], [0.881, 4.782, 11.902], [2.182, 4.103, 12.607], [0.072, 7.45, 7.739], [1.223, 1.496, 5.29], [10.13, 5.755, 9.883], [0.159, 5.404, 19.151], [8.544, 4.627, 5.259], [3.054, 9.771, 9.632], [0.797, 4.043, 5.283], [9.886, 1.422, 12.676], [3.434, 2.932, 5.575], [6.99, 9.89, 10.155], [5.918, 7.465, 7.052], [4.088, 4.281, 7.674], [10.306, 6.548, 5.281], [3.844, 7.366, 12.849], [8.363, 1.619, 7.625], [0.286, 5.98, 8.42], [9.473, 3.31, 10.851], [2.669, 10.062, 6.125], [7.048, 5.076, 12.01], [9.507, 0.617, 8.247], [7.537, 9.067, 8.88], [5.611, 6.534, 8.345], [2.092, 7.518, 6.112], [8.942, 9.605, 8.352], [4.738, 3.371, 6.477], [7.63, 1.396, 11.535], [9.736, 1.017, 9.843], [7.131, 2.637, 8.015], [1.788, 3.089, 7.537], [8.66, 5.367, 12.137], [5.706, 2.26, 7.248], [6.842, 6.506, 6.115], [6.072, 5.923, 12.978], [4.652, 9.928, 9.482], [9.2, 1.745, 11.207], [4.466, 5.951, 13.282], [4.895, 9.701, 12.122], [5.55, 7.735, 10.662], [2.706, 8.847, 10.922], [2.551, 9.552, 13.426], [2.596, 0.824, 9.97], [3.224, 2.152, 10.722], [9.918, 4.823, 11.208], [1.808, 2.898, 5.899], [3.081, 8.616, 6.759], [2.007, 0.283, 20.907], [2.007, 9.01, 24.737], [5.535, 2.769, 20.673], [5.508, 9.008, 24.733], [5.575, 7.995, 20.864], [0.134, 6.759, 20.661], [8.973, 5.421, 21.088], [3.758, 2.61, 24.299], [5.211, 8.811, 17.548], [3.856, 1.676, 20.502], [2.009, 1.124, 17.773], [5.065, 5.99, 17.462], [3.76, 4.08, 22.908], [7.26, 4.079, 22.917], [5.588, 4.252, 18.789], [2.016, 6.567, 24.681], [4.037, 2.766, 18.618], [0.257, 4.083, 22.92], [7.257, 2.606, 24.303], [7.216, 0.008, 19.21], [5.459, 0.162, 21.03], [9.007, 6.566, 24.688], [3.881, 6.674, 20.634], [0.21, 1.446, 20.662], [7.344, 5.324, 19.095], [4.087, 0.249, 18.907], [2.191, 2.869, 20.679], [2.011, 3.759, 24.729], [7.262, 1.354, 22.717], [2.052, 9.717, 18.965], [3.766, 6.608, 22.722], [0.25, 1.357, 22.722], [9.689, 8.072, 17.753], [5.51, 5.197, 23.205], [0.255, 9.328, 22.923], [7.261, 6.606, 22.726], [6.368, 3.868, 16.844], [3.756, 9.328, 22.916], [9.006, 3.757, 24.737], [9.006, 9.27, 19.284], [2.727, 4.605, 15.838], [3.759, 7.859, 24.309], [1.922, 4.264, 19.242], [0.257, 7.862, 24.316], [9.008, 5.198, 23.213], [8.922, 2.685, 20.837], [5.509, 1.314, 24.669], [7.258, 7.858, 24.313], [3.757, 1.353, 22.717], [9.075, 0.141, 21.059], [7.26, 9.326, 22.918], [5.509, 6.564, 24.682], [8.949, 4.074, 19.35], [0.256, 2.61, 24.307], [10.476, 0.336, 18.916], [5.509, 10.442, 23.2], [0.26, 6.609, 22.731], [9.006, 9.009, 24.741], [2.006, 10.445, 23.206], [5.505, 3.756, 24.729], [7.257, 6.732, 20.576], [1.891, 6.165, 17.011], [6.571, 3.548, 12.171], [1.984, 5.791, 21.031], [2.006, 1.318, 24.673], [9.006, 10.446, 23.206], [7.2, 1.538, 20.585], [2.011, 5.199, 23.207], [9.315, 0.937, 16.653], [9.004, 1.315, 24.68], [1.671, 8.988, 17.169], [5.554, 5.488, 21.008], [1.596, 3.648, 17.331], [3.302, 0.235, 15.8], [7.476, 2.431, 16.725], [0.74, 7.764, 15.081], [9.785, 1.305, 14.608], [4.045, 1.448, 17.045], [0.469, 2.42, 15.427], [0.748, 8.445, 19.857], [3.533, 8.364, 19.577], [3.548, 8.084, 15.495], [9.758, 5.807, 16.197], [0.302, 1.991, 17.393], [2.056, 9.364, 15.27], [7.176, 8.13, 19.044], [3.618, 4.864, 12.4], [9.163, 3.341, 17.379], [0.37, 10.298, 14.835], [6.396, 7.499, 15.408], [0.296, 7.043, 16.658], [3.715, 5.187, 19.277], [0.237, 2.851, 19.191], [4.225, 5.686, 14.882], [5.58, 9.289, 19.415], [1.857, 4.242, 14.18], [5.015, 7.403, 16.358], [5.939, 1.214, 16.884], [8.939, 7.936, 20.793], [7.269, 2.716, 18.872], [8.017, 2.146, 14.905]]}, "structure_after_r2SCAN": {"cell_angstrom": [10.5, 10.5, 30.0], "elements": "O Si O Si O O Si Si O Si O Si O O O O Si O O O O Si Si O O O Si O O O O O Si O O O O Si O O O O Si O O Si Si Si O O O Si O O Si O O O O O O Si Si O O O O O Si Si Si Si O O O O O Hf O Hf O Hf O O O O Hf O O O Hf O O O Hf Hf O O O O O Hf O O O Hf O O O O O Hf Hf Hf Hf Hf Hf O O Hf O O O O Hf Hf O Hf O O Hf O Hf O O O O Hf Hf Hf O O O O O O Ta O Ta Ta O O O O O Ta Ta O O O O O Mo O O O Ta O Mo O O O O", "tags": "11000111100000111010100001100110101010001001010000001100100111111111110012121112111122121221121111122122122212211212212221221212222211112212121111111111111111111111111111111", "positions_angstrom": [[2.428, 2.549, 12.092], [6.399, 2.354, 11.081], [5.775, 4.204, 5.52], [0.482, 7.724, 6.163], [7.397, 4.171, 7.53], [2.932, 3.488, 9.835], [5.558, 9.336, 10.69], [3.493, 8.825, 12.349], [3.843, 2.948, 15.99], [7.151, 4.893, 6.083], [1.87, 5.605, 8.399], [2.647, 4.184, 8.409], [4.549, 8.046, 6.421], [10.038, 4.964, 7.395], [6.832, 2.696, 9.571], [6.686, 5.357, 10.448], [6.426, 6.732, 9.717], [0.224, 9.252, 5.619], [7.799, 7.538, 9.423], [6.677, 8.81, 7.534], [4.826, 1.919, 11.034], [1.114, 0.074, 6.072], [10.056, 5.0, 5.764], [2.691, 8.866, 8.324], [0.391, 0.531, 7.44], [0.882, 4.77, 11.909], [2.181, 4.088, 12.606], [0.072, 7.45, 7.739], [1.223, 1.496, 5.29], [10.133, 5.739, 9.884], [0.155, 5.415, 19.117], [8.544, 4.627, 5.259], [3.055, 9.767, 9.628], [0.797, 4.043, 5.283], [9.892, 1.389, 12.668], [3.434, 2.932, 5.575], [6.991, 9.878, 10.163], [5.918, 7.465, 7.052], [4.088, 4.281, 7.674], [10.306, 6.548, 5.281], [3.848, 7.355, 12.848], [8.363, 1.619, 7.625], [0.286, 5.98, 8.42], [9.476, 3.297, 10.863], [2.669, 10.062, 6.125], [7.054, 5.063, 11.999], [9.507, 0.617, 8.247], [7.537, 9.067, 8.88], [5.611, 6.534, 8.345], [2.092, 7.518, 6.112], [8.942, 9.605, 8.352], [4.738, 3.371, 6.477], [7.631, 1.384, 11.537], [9.737, 1.009, 9.844], [7.131, 2.637, 8.015], [1.788, 3.089, 7.537], [8.664, 5.355, 12.138], [5.706, 2.26, 7.248], [6.842, 6.506, 6.115], [6.072, 5.905, 12.968], [4.654, 9.907, 9.487], [9.202, 1.732, 11.206], [4.47, 5.937, 13.264], [4.89, 9.685, 12.121], [5.563, 7.717, 10.673], [2.71, 8.839, 10.917], [2.539, 9.517, 13.421], [2.604, 0.818, 9.971], [3.226, 2.148, 10.717], [9.92, 4.813, 11.209], [1.808, 2.898, 5.899], [3.081, 8.616, 6.759], [2.017, 0.29, 20.88], [2.017, 9.02, 24.71], [5.546, 2.761, 20.673], [5.517, 9.018, 24.706], [5.584, 7.99, 20.837], [0.141, 6.764, 20.635], [8.986, 5.422, 21.059], [3.768, 2.621, 24.272], [5.207, 8.765, 17.545], [3.87, 1.678, 20.476], [2.021, 1.126, 17.761], [5.074, 5.946, 17.412], [3.77, 4.09, 22.882], [7.269, 4.089, 22.891], [5.59, 4.251, 18.73], [2.026, 6.577, 24.655], [4.067, 2.748, 18.594], [0.267, 4.093, 22.894], [7.266, 2.616, 24.277], [7.222, 0.009, 19.182], [5.467, 0.152, 21.004], [9.016, 6.576, 24.662], [3.888, 6.669, 20.613], [0.224, 1.45, 20.635], [7.342, 5.308, 19.08], [4.1, 0.239, 18.876], [2.209, 2.878, 20.648], [2.021, 3.769, 24.702], [7.271, 1.364, 22.691], [2.066, 9.714, 18.941], [3.775, 6.618, 22.696], [0.259, 1.367, 22.696], [9.707, 8.053, 17.748], [5.52, 5.208, 23.179], [0.265, 9.339, 22.897], [7.27, 6.617, 22.7], [6.398, 3.859, 16.799], [3.766, 9.338, 22.89], [9.015, 3.768, 24.71], [9.016, 9.266, 19.264], [2.744, 4.601, 15.826], [3.768, 7.87, 24.283], [1.926, 4.275, 19.213], [0.267, 7.872, 24.29], [9.017, 5.209, 23.186], [8.929, 2.687, 20.802], [5.518, 1.325, 24.642], [7.267, 7.869, 24.286], [3.766, 1.364, 22.691], [9.086, 0.144, 21.036], [7.269, 9.336, 22.892], [5.518, 6.574, 24.656], [8.956, 4.072, 19.318], [0.266, 2.621, 24.28], [10.48, 0.351, 18.892], [5.518, 10.452, 23.173], [0.269, 6.619, 22.705], [9.015, 9.02, 24.714], [2.015, 10.456, 23.179], [5.514, 3.766, 24.703], [7.265, 6.726, 20.55], [1.934, 6.156, 17.036], [6.576, 3.538, 12.164], [1.988, 5.792, 20.998], [2.015, 1.329, 24.647], [9.015, 10.456, 23.18], [7.207, 1.541, 20.556], [2.02, 5.209, 23.18], [9.324, 0.909, 16.636], [9.013, 1.326, 24.653], [1.673, 8.952, 17.167], [5.561, 5.499, 20.998], [1.601, 3.641, 17.306], [3.298, 0.214, 15.778], [7.475, 2.406, 16.697], [0.774, 7.712, 15.076], [9.785, 1.264, 14.598], [4.045, 1.428, 17.015], [0.483, 2.376, 15.398], [0.747, 8.463, 19.851], [3.533, 8.367, 19.584], [3.541, 8.056, 15.491], [9.806, 5.772, 16.223], [0.303, 1.986, 17.376], [2.046, 9.341, 15.255], [7.194, 8.122, 19.023], [3.613, 4.853, 12.395], [9.174, 3.315, 17.36], [0.364, 10.247, 14.846], [6.389, 7.512, 15.376], [0.332, 7.023, 16.67], [3.734, 5.176, 19.262], [0.256, 2.864, 19.177], [4.23, 5.681, 14.866], [5.593, 9.283, 19.396], [1.867, 4.221, 14.187], [5.015, 7.384, 16.33], [5.94, 1.193, 16.852], [8.947, 7.932, 20.771], [7.266, 2.71, 18.841], [8.039, 2.158, 14.889]]}, "run_times": ["melt and quench of 2 cells with the learned potential PET-MAD, 64 runs (173 atoms): 2,261 to 5,002 s each on 4 vCPUs (AMD EPYC, Intel Xeon).", "r²SCAN relaxation, 128 runs (173 atoms): 143 to 1,154 s each on 16 vCPUs (AMD EPYC, Intel Xeon).", "HSE06 single point, 4 runs (173 atoms): 465 to 1,065 s each on 16 vCPUs (AMD EPYC, Intel Xeon)."]}